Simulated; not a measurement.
{"formula": "MoS2", "space_group": "P6_3/mmc", "property": "a dopant's or impurity's charge states, levels and formation energy", "of": {"defect": "Ru on Mo's site"}, "series": ["Guests on Mo's site in MoS2 (P6_3/mmc)", "Ru on Mo's site in different crystals"], "results": {"r²SCAN+rVV10": {"method": {"name": "r²SCAN+rVV10 supercell at one k-point, searched from several starting structures in PBEsol, corrected for its size, and set against HSE06's band edges, with the energies of the states that are stable or nearly so from a larger supercell of 114 atoms at four k-points", "program": "VASP 6.6.1 for the supercells and the alignment of the band edges, and our DFT code for the host's permittivities, gap in HSE06 and competing phases, with our own scripts for the search, the relaxations and the size correction", "known_error": "As it's run here, against 33 measured levels of 4d and 5d metals on a site (21 in Si or Ge), this method was 0.18 eV off on average, or 14% of the gap (35% at worst), and mostly too high, where guessing mid-gap is 26% off. Any that it didn't find in the gap (5) count as at its edge. That passed our mark. The tests of the method as it's run here weren't blind: the calculation, and our rules for which values count, were refined after results on those cases had been seen, though nothing was fitted to them. Formation energies were checked only for 8 interstitial 3d metals in Si, and were 0.43 eV (16%) from measured ones on average, and mostly too low.", "formation_energies": "They are VASP's, all lowered by 0.02 eV, which is our DFT code's difference from it on single points at a charge of 0, each with its own elements. That is because VASP's PAW files here are lighter."}, "values": {"host_band_gap_in_HSE06_eV": 1.48, "stable_charges": [2, 1, 0, -1], "transition_levels": [{"charges": "+2/+1", "above_valence_band_eV": 0.18, "below_conduction_band_eV": 1.3}, {"charges": "+1/0", "above_valence_band_eV": 0.6, "below_conduction_band_eV": 0.87}, {"charges": "0/-1", "above_valence_band_eV": 1.23, "below_conduction_band_eV": 0.25}], "formation_energy_with_fermi_level_at_valence_band_top_eV": {"+2": 1.48, "+1": 1.66, "0": 2.26, "-1": 3.49, "-2": 5.14}, "formation_energy_with_fermi_level_in_mid_gap_eV": 2.26, "growth_for_these_energies": {"favours_the_defect": "most", "chemical_potentials_from_elements_at_0_K_eV": {"Ru": -2.21, "Mo": -2.97}, "in_equilibrium_with": ["solid RuS₂ from the Materials Project"]}, "unpaired_electrons": {"+2": 0, "+1": 1, "0": 0, "-1": 1}, "capture_of_a_carrier": {"check_of_the_relaxation_energy": {"method": "r²SCAN+rVV10 in VASP, on its own structures, corrected for each cell's size", "in_the_first_supercell_at_one_k_point_eV": 0.16, "in_114_atoms_with_four_k_points_eV": 0.17}, "charge_before": 1, "captures": "electron", "zero_phonon_line_eV": 0.87, "relaxation_energy_eV": 0.16, "mean_phonon_energy_meV": 23, "huang_rhys_factor": 6.7, "classical_barrier_to_nonradiative_capture_eV": 0.83, "emission_peak_if_radiative_eV": 0.72, "emission_width_at_300_K_eV": 0.22}}, "bader_charges": {"method": "Bader's partition of r²SCAN+rVV10's density in our DFT code, on VASP's structures and spins, in units of e. They are usually much smaller than formal charges.", "by_the_cell's_charge": {"+2": {"guest": 0.64, "atom_that_it_replaces": 1.32, "nearest_neighbours": [{"element": "S", "count": 6, "mean_charge": -0.48, "in_the_perfect_crystal": -0.66}]}, "+1": {"guest": 0.64, "atom_that_it_replaces": 1.32, "nearest_neighbours": [{"element": "S", "count": 6, "mean_charge": -0.52, "in_the_perfect_crystal": -0.66}]}, "0": {"guest": 0.6, "atom_that_it_replaces": 1.32, "nearest_neighbours": [{"element": "S", "count": 6, "mean_charge": -0.55, "in_the_perfect_crystal": -0.66}]}, "−1": {"guest": 0.62, "atom_that_it_replaces": 1.32, "nearest_neighbours": [{"element": "S", "count": 6, "mean_charge": -0.59, "in_the_perfect_crystal": -0.66}]}}}, "second_code": {"method": "Our DFT code repeated the stable states in r²SCAN+rVV10 as single points on VASP's structures and spins, with its own PAW files and its own energies of the elements. It then searched each for a lower electronic state, with the spin free and the atoms held. The structures, the band edges, any change in a larger supercell and any hydrogen-like estimate are taken from the first calculation, so those aren't checked.", "levels_above_valence_band": {"(+2/+1)": {"VASP_eV": 0.18, "dft_eV": 0.18, "difference_as_percent_of_the_gap": 0.2}, "(+1/0)": {"VASP_eV": 0.6, "dft_eV": 0.6, "difference_as_percent_of_the_gap": -0.3}, "(0/−1)": {"VASP_eV": 1.23, "dft_eV": 1.22, "difference_as_percent_of_the_gap": -0.8}}, "formation_energy_from_the_elements_in_mid_gap": {"VASP_eV": 3.04, "dft_eV": 3.02, "difference_as_percent": -0.6}, "search_by_charge": {"+2": "It found no state more than 0.05 eV lower.", "+1": "It found no state more than 0.05 eV lower.", "0": "It found no state more than 0.05 eV lower.", "−1": "It found no state more than 0.05 eV lower."}}, "g0w0": {"method": "Our DFT code ran G₀W₀ from r²SCAN, without spin–orbit coupling, on the host's own cell, with a k-mesh of 5×5×2, and on the defect's closed shells, with the supercell's 54 sites and one k-point. A closed shell's quasiparticle gives the level with the atoms held, and our own code corrects that for the cell's size, taking its charge as a point. It also adds the change that treating the layers as dielectric slabs makes to r²SCAN+rVV10's level in that cell. VASP's energy of the relaxation that follows is added where an electron leaves, and subtracted where one arrives. A level that takes several electrons at once is the mean of its steps. These levels weren't converged in the cell's size or checked against measurements, and a d or f level can depend strongly on the functional from which G₀W₀ starts.", "host's_gap_eV": 1.41, "levels": {"(+2/+1)": {"r²SCAN+rVV10's_level_as_percent_of_HSE06's_gap": 12, "doubt": "Our DFT code warned of this quasiparticle, or it mixes several of r²SCAN's orbitals.", "G₀W₀'s_level_above_its_valence_band_eV": 0.01, "as_percent_of_its_gap": 0, "steps": [{"from_charge": 2, "to_charge": 1, "G₀W₀'s_level_with_the_atoms_held_eV": 0.1, "r²SCAN+rVV10's_relaxation_energy_eV": 0.13, "change_in_a_larger_supercell_eV": 0.04}]}, "(+1/0)": {"r²SCAN+rVV10's_level_as_percent_of_HSE06's_gap": 41, "G₀W₀'s_level_above_its_valence_band_eV": 0.53, "as_percent_of_its_gap": 38, "steps": [{"from_charge": 0, "to_charge": 1, "G₀W₀'s_level_with_the_atoms_held_eV": 0.3, "r²SCAN+rVV10's_relaxation_energy_eV": 0.2, "change_in_a_larger_supercell_eV": 0.03}]}, "(0/−1)": {"r²SCAN+rVV10's_level_as_percent_of_HSE06's_gap": 83, "G₀W₀'s_level_above_its_valence_band_eV": 1.19, "as_percent_of_its_gap": 84, "steps": [{"from_charge": 0, "to_charge": -1, "G₀W₀'s_level_with_the_atoms_held_eV": 1.32, "r²SCAN+rVV10's_relaxation_energy_eV": 0.06, "change_in_a_larger_supercell_eV": -0.07}]}}}}, "HSE06": {"method": {"name": "HSE06 supercell at one k-point, with the atoms relaxed from where r²SCAN+rVV10 left them after a search in PBEsol, and corrected for its size, with r²SCAN+rVV10's changes of energy in a larger supercell of 114 atoms at four k-points", "program": "Our DFT code, after the semilocal runs in VASP 6.6.1, with our own scripts for the search, the relaxations and the size correction", "known_error": "As it's run here, against 33 measured levels of 4d and 5d metals on a site (21 in Si or Ge), this method was 0.12 eV off on average, or 10% of the gap (32% at worst), and mostly too high, where guessing mid-gap is 26% off. Any that it didn't find in the gap (6) count as at its edge. That passed our mark. The tests of the method as it's run here weren't blind: the calculation, and our rules for which values count, were refined after results on those cases had been seen, though nothing was fitted to them."}, "values": {"host_band_gap_eV": 1.35, "stable_charges": [2, 1, 0, -1], "transition_levels": [{"charges": "+2/+1", "above_valence_band_eV": 0.02, "below_conduction_band_eV": 1.33}, {"charges": "+1/0", "above_valence_band_eV": 0.4, "below_conduction_band_eV": 0.95}, {"charges": "0/-1", "above_valence_band_eV": 1.07, "below_conduction_band_eV": 0.28}]}}, "DD-RSH-CAM": {"method": {"name": "DD-RSH-CAM supercell at one k-point, with the atoms relaxed from where r²SCAN+rVV10 left them after a search in PBEsol, and corrected for its size, with r²SCAN+rVV10's changes of energy in a larger supercell of 114 atoms at four k-points", "program": "Our DFT code, after the semilocal runs in VASP 6.6.1, with our own scripts for the search, the relaxations and the size correction", "known_error": "As it's run here, against 31 measured levels of 4d and 5d metals on a site (21 in Si or Ge), this method was 0.17 eV off on average, or 13% of the gap (32% at worst), and mostly too high, where guessing mid-gap is 25% off. Any that it didn't find in the gap (6) count as at its edge. That passed our mark. It gave no value for 2 more. The tests of the method as it's run here weren't blind: the calculation, and our rules for which values count, were refined after results on those cases had been seen, though nothing was fitted to them."}, "values": {"host_band_gap_eV": 1.38, "stable_charges": [1, 0, -1], "transition_levels": [{"charges": "+1/0", "above_valence_band_eV": 0.42, "below_conduction_band_eV": 0.96}, {"charges": "0/-1", "above_valence_band_eV": 1.04, "below_conduction_band_eV": 0.34}]}}}, "formation_energy_from_the_elements_in_mid_gap": {"about": "The guest comes from its element at 0 K, and any atom that it replaces returns to its own, so no compound limits their chemical potentials. The Fermi level is in the middle of HSE06's gap, and each method has its own lowest charge there. The elements have r²SCAN's structures and magnetic orders in each method, but for weak moments and moves worth under 0.05 eV, and any change that r²SCAN found in a larger supercell is added in each. Unless it's noted otherwise, the r²SCAN and rev-vdW-DF2 values are VASP's, shifted by our DFT code's difference from it on single points in r²SCAN. The HSE06 value comes from the same code and supercells as its levels, with no dispersion forces. The rev-vdW-DF2 value comes from single points in VASP on r²SCAN's structures and spins, at each charge within 0.5 eV of the lowest in r²SCAN. HSE06's and rev-vdW-DF2's formation energies haven't been checked against measurements. HSE06's value rests on elemental Mo and Ru, and a hybrid is poorly suited to a metal with partly filled d bands.", "r²SCAN+rVV10": {"program": "VASP, shifted towards our DFT code", "charge": 0, "energy_eV": 3.02}, "HSE06": {"program": "our DFT code", "charge": 0, "energy_eV": 2.78, "by_charge_with_fermi_level_at_valence_band_top_eV": {"+2": 2.36, "+1": 2.38, "0": 2.78, "−1": 3.85}}, "rev-vdW-DF2": {"program": "VASP, shifted towards our DFT code", "charge": 0, "energy_eV": 2.97}, "agreement": {"on_the_sign": "they agree", "spread_eV": 0.24, "spread_as_percent_of_the_mean_size": 8}}, "explaining_quantities": {"about": "These are for the first supercell, and the charges that came out stable, except those whose energy is only an estimate. Each functional relaxes from the last one's structure, and stops once it's predicted to gain under 8 meV more (16 in r²SCAN, after its first step), so distances may be a few hundredths of an Å off its own minimum, or still the last one's. One k-point can split bonds that should be equal, by as much as 6% for a soft centre in a narrow gap, and so a splitting of that size doesn't show a real distortion. A guest's move off its site may be false too. Orbitals are Kohn–Sham ones at the supercell's one k-point, which misses the band edges, and count from that functional's own valence-band top with no correction for the cell's charge, so they aren't transition levels. The nearest atoms needn't all be bonded.", "host_band_edges_on_r²SCAN+rVV10's_structure_with_the_mean_potentials_aligned": {"r²SCAN+rVV10": {"valence_band_top_eV": 0.0, "conduction_band_bottom_eV": 1.02}, "HSE06": {"valence_band_top_eV": -0.29, "conduction_band_bottom_eV": 1.19}}, "host_static_permittivity_in_r²SCAN_principal_values": [5.8, 14.8, 14.8], "r²SCAN+rVV10": {"moments_and_shares": "within VASP's atomic spheres", "nearest_atoms_of_the_replaced_atom_Å": {"S": [2.4, 2.4, 2.4, 2.4, 2.4, 2.41]}, "by_charge": {"+2": {"no_atom_moved_in_this_functional": true, "nearest_atoms_Å": {"S": [2.36, 2.36, 2.37, 2.37, 2.38, 2.38]}, "guest_off_its_site_Å": 0.01, "largest_move_of_a_host_atom_Å": 0.05, "the_cell's_moment_μB": 0, "highest_filled_orbital": {"eV": -0.34, "percent_on_the_guest": 3}, "lowest_empty_orbital": {"eV": -0.08, "percent_on_the_guest": 23}}, "+1": {"no_atom_moved_in_this_functional": true, "nearest_atoms_Å": {"S": [2.35, 2.35, 2.38, 2.38, 2.39, 2.39]}, "guest_off_its_site_Å": 0.13, "largest_move_of_a_host_atom_Å": 0.08, "the_cell's_moment_μB": 1, "moment_on_the_guest_μB": 0.3, "highest_filled_orbital": {"eV": -0.19, "percent_on_the_guest": 24}, "lowest_empty_orbital": {"eV": 0.3, "percent_on_the_guest": 27}}, "0": {"no_atom_moved_in_this_functional": true, "nearest_atoms_Å": {"S": [2.32, 2.32, 2.39, 2.39, 2.39, 2.4]}, "guest_off_its_site_Å": 0.28, "largest_move_of_a_host_atom_Å": 0.15, "the_cell's_moment_μB": 0, "highest_filled_orbital": {"eV": 0.18, "percent_on_the_guest": 24}, "lowest_empty_orbital": {"eV": 0.94, "percent_on_the_guest": 25}}, "-1": {"no_atom_moved_in_this_functional": true, "nearest_atoms_Å": {"S": [2.33, 2.33, 2.38, 2.38, 2.39, 2.39]}, "guest_off_its_site_Å": 0.27, "largest_move_of_a_host_atom_Å": 0.15, "the_cell's_moment_μB": 1, "moment_on_the_guest_μB": 0.28, "highest_filled_orbital": {"eV": 1.01, "percent_on_the_guest": 24}, "lowest_empty_orbital": {"eV": 1.29, "percent_on_the_guest": 0}}}}, "HSE06": {"moments_and_shares": "Hirshfeld's and Voronoi's, in our DFT code", "nearest_atoms_of_the_replaced_atom_Å": {"S": [2.39, 2.39, 2.39, 2.39, 2.39, 2.39]}, "by_charge": {"+2": {"nearest_atoms_Å": {"S": [2.36, 2.36, 2.36, 2.37, 2.37, 2.37]}, "guest_off_its_site_Å": 0.0, "largest_move_of_a_host_atom_Å": 0.03, "the_cell's_moment_μB": 0, "highest_filled_orbital": {"eV": -0.34, "percent_on_the_guest": 1}, "lowest_empty_orbital": {"eV": 0.19, "percent_on_the_guest": 18}}, "+1": {"no_atom_moved_in_this_functional": true, "nearest_atoms_Å": {"S": [2.33, 2.34, 2.37, 2.37, 2.37, 2.37]}, "guest_off_its_site_Å": 0.13, "largest_move_of_a_host_atom_Å": 0.08, "the_cell's_moment_μB": 1, "moment_on_the_guest_μB": 0.28, "highest_filled_orbital": {"eV": -0.38, "percent_on_the_guest": 5}, "lowest_empty_orbital": {"eV": 0.66, "percent_on_the_guest": 20}}, "0": {"no_atom_moved_in_this_functional": true, "nearest_atoms_Å": {"S": [2.3, 2.3, 2.38, 2.38, 2.38, 2.38]}, "guest_off_its_site_Å": 0.28, "largest_move_of_a_host_atom_Å": 0.15, "the_cell's_moment_μB": 0, "highest_filled_orbital": {"eV": -0.01, "percent_on_the_guest": 14}, "lowest_empty_orbital": {"eV": 1.39, "percent_on_the_guest": 19}}, "-1": {"nearest_atoms_Å": {"S": [2.31, 2.31, 2.36, 2.36, 2.39, 2.39]}, "guest_off_its_site_Å": 0.29, "largest_move_of_a_host_atom_Å": 0.17, "the_cell's_moment_μB": 1, "moment_on_the_guest_μB": 0.25, "highest_filled_orbital": {"eV": 0.89, "percent_on_the_guest": 16}, "lowest_empty_orbital": {"eV": 1.64, "percent_on_the_guest": 0}}}}, "DD-RSH-CAM": {"moments_and_shares": "Hirshfeld's and Voronoi's, in our DFT code", "nearest_atoms_of_the_replaced_atom_Å": {"S": [2.39, 2.39, 2.39, 2.39, 2.39, 2.39]}, "by_charge": {"+1": {"no_atom_moved_in_this_functional": true, "nearest_atoms_Å": {"S": [2.33, 2.34, 2.37, 2.37, 2.37, 2.37]}, "guest_off_its_site_Å": 0.13, "largest_move_of_a_host_atom_Å": 0.08, "the_cell's_moment_μB": 1, "moment_on_the_guest_μB": 0.31, "highest_filled_orbital": {"eV": -0.37, "percent_on_the_guest": 3}, "lowest_empty_orbital": {"eV": 0.69, "percent_on_the_guest": 19}}, "0": {"nearest_atoms_Å": {"S": [2.3, 2.3, 2.37, 2.38, 2.38, 2.38]}, "guest_off_its_site_Å": 0.27, "largest_move_of_a_host_atom_Å": 0.15, "the_cell's_moment_μB": 0, "highest_filled_orbital": {"eV": 0.01, "percent_on_the_guest": 14}, "lowest_empty_orbital": {"eV": 1.38, "percent_on_the_guest": 18}}, "-1": {"nearest_atoms_Å": {"S": [2.31, 2.32, 2.35, 2.35, 2.39, 2.39]}, "guest_off_its_site_Å": 0.28, "largest_move_of_a_host_atom_Å": 0.17, "the_cell's_moment_μB": 1, "moment_on_the_guest_μB": 0.27, "highest_filled_orbital": {"eV": 0.77, "percent_on_the_guest": 14}, "lowest_empty_orbital": {"eV": 1.65, "percent_on_the_guest": 0}}}}}, "structure": {"host": {"relaxed_in": "r²SCAN+rVV10", "relaxed_by": "our DFT code", "cell": {"a": 3.173, "c": 12.436}, "sites": [["Mo", "2c", "1/3", "2/3", 0.25], ["S", "4f", "1/3", "2/3", 0.6249]], "starting_structure": "a measured one from the Crystallography Open Database"}, "defect_in_r²SCAN+rVV10": {"supercell_vectors_Å": [[9.52, 0.0, 0.0], [4.76, 8.244, 0.0], [0.0, 0.0, 12.436]], "the_16_nearest_atoms_from_the_guest_by_charge_Å": {"+2": [["S", 1.55, -0.9, -1.54], ["S", -1.55, -0.9, -1.54], ["S", -1.56, -0.91, 1.53], ["S", -0.01, 1.82, 1.53], ["S", 1.57, -0.92, 1.53], ["S", -0.01, 1.81, -1.54], ["Mo", 3.16, 0.0, -0.01], ["Mo", 1.58, 2.74, -0.01], ["Mo", -3.18, 0.0, -0.01], ["Mo", -1.6, 2.75, -0.01], ["Mo", 1.58, -2.76, -0.01], ["Mo", -1.59, -2.76, -0.01], ["S", 3.17, 1.83, 1.55], ["S", 3.17, 1.83, -1.57], ["S", -3.18, 1.83, 1.55], ["S", -0.01, -3.67, 1.55]], "+1": [["S", 0.01, 1.75, 1.56], ["S", 0.01, 1.75, -1.56], ["S", -1.52, -1.04, 1.51], ["S", -1.52, -1.04, -1.51], ["S", 1.53, -1.04, -1.51], ["S", 1.53, -1.04, 1.51], ["Mo", 1.58, 2.63, 0.0], ["Mo", -1.57, 2.64, 0.0], ["Mo", 3.16, -0.14, 0.0], ["Mo", -3.16, -0.14, 0.0], ["Mo", -1.57, -2.93, 0.0], ["Mo", 1.58, -2.94, 0.0], ["S", -3.15, 1.69, 1.56], ["S", -3.15, 1.69, -1.56], ["S", 3.17, 1.69, 1.55], ["S", 3.17, 1.69, -1.55]], "0": [["S", 0.01, 1.68, -1.6], ["S", 0.01, 1.68, 1.6], ["S", -1.46, -1.19, 1.47], ["S", -1.46, -1.19, -1.47], ["S", 1.46, -1.19, -1.47], ["S", 1.47, -1.19, 1.48], ["Mo", -1.55, 2.52, 0.0], ["Mo", 1.56, 2.51, 0.0], ["Mo", 3.14, -0.29, 0.0], ["Mo", -3.14, -0.29, 0.0], ["Mo", -1.56, -3.13, 0.0], ["Mo", 1.56, -3.14, 0.0], ["S", -3.14, 1.54, 1.55], ["S", -3.14, 1.54, -1.55], ["S", 3.15, 1.54, 1.55], ["S", 3.15, 1.54, -1.55]], "-1": [["S", 0.02, 1.69, 1.61], ["S", 0.02, 1.69, -1.61], ["S", -1.46, -1.17, -1.47], ["S", -1.46, -1.17, 1.47], ["S", 1.49, -1.16, -1.47], ["S", 1.49, -1.16, 1.47], ["Mo", -1.55, 2.52, 0.0], ["Mo", 1.59, 2.51, 0.0], ["Mo", -3.17, -0.29, 0.0], ["Mo", 3.21, -0.29, 0.0], ["Mo", -1.55, -3.12, 0.0], ["Mo", 1.58, -3.11, 0.0], ["S", -3.13, 1.55, 1.54], ["S", -3.13, 1.54, -1.54], ["S", 3.18, 1.54, 1.54], ["S", 3.18, 1.54, -1.55]]}}}, "notes": {"on all the methods": ["Charges from +2 to −4 were calculated, in a supercell of 54 atoms whose images lie 9.5 Å apart. There, at one mean-value k-point, away from Γ, VASP relaxed 76 defect structures with PBEsol, and then, with r²SCAN+rVV10, the best at each charge that the defect held. A relaxation stops, often at its first step in the second functional, once it is predicted to gain under 4 meV more in the first or 8 meV in the second (16 after its first step), and that gain is counted. One that runs out of steps may have up to 50 meV left. The size correction (after Kumagai and Oba) uses a static permittivity of 5.8 to 14.8 by axis. That correction takes the crystal as uniform, and served for the search's comparisons of sites, structures and spins in PBEsol and r²SCAN+rVV10, and for relaxation energies. For the formation energies and levels it was then replaced, in each functional and supercell, by a like correction for a Gaussian charge in a stack of dielectric slabs, one for each layer, with 0.7 Å of vacuum between them and the same overall permittivities. That includes a dipole across the nearest gap between layers, whose size was matched to the far atoms' potentials. None of the tests against measurements used the slabs. Of the structures in PBEsol, 44 began from random distortions, at charges of +2, +1, 0, −1 and −2. Where PBEsol left other forms near the best there, the lowest few were relaxed in r²SCAN+rVV10 too. Last, two in PBEsol began from the best structure of a nearby charge. That stage found no clearly lower state that is counted.", "Only the nearest neighbours are listed, so longer bonds may be left out.", "Every value leaves out spin–orbit coupling, which in r²SCAN+rVV10 hardly changes the host's gap.", "The host was relaxed with its symmetry kept. On a coarser k-mesh that both codes took, VASP's gap with the supercell's PAW files differs from our DFT code's in HSE06 by +0.013 eV (+0.9%), and in DD-RSH-CAM by +0.011 eV (+0.7%).", "DD-RSH-CAM's share of exact exchange comes from the electronic permittivity in r²SCAN, and wasn't made self-consistent. Fitted to the screening in the random-phase approximation on r²SCAN's bands, its inverse range is 1.39 Å⁻¹.", "The search can still miss a lower structure. In 91 settled defects of a random sample, twelve further random starting structures at each charge that they held lowered the least energy at some Fermi level by over 0.1 eV in 11, in r²SCAN's first supercell. The median of those falls was 0.4 eV (17% of the gap), and the largest 1.9 eV. Counting unstable charges too, 27 of 424 states fell by over 0.1 eV. This record's values include no such further random structures.", "To scale any error here, 0.1 eV is 6.8% of this crystal's gap in HSE06. The tests and other runs of ours that the methods' notes cite mostly used earlier builds of the programs."], "on r²SCAN+rVV10": ["Aligned by the mean electrostatic potential, HSE06's valence-band top lies 0.29 eV below r²SCAN+rVV10's, and its conduction-band bottom 0.17 eV above r²SCAN+rVV10's, whose gap is 1.02 eV with the supercell's settings. Unless it is said below, a deep level stays put while those edges move, so its depth changes by that edge's shift.", "With r²SCAN+rVV10, VASP also relaxed the states that are stable or nearly so in a larger supercell, of 114 atoms whose images lie 13.8 Å apart, and corrected them likewise. That changed their energies by +0.08 eV at +2, +0.12 eV at +1, +0.14 eV at 0, +0.07 eV at −1 and −0.11 eV at −2. In that cell they and the perfect crystal were last relaxed with four k-points in place of one, which by itself changed their energies by up to 0.02 eV. The results include those changes, while the structures and the relaxation that follows a capture are the first cell's. Any other charge takes the change of the nearest one that was repeated. Counting from the valence-band top, the first cell alone gave (+2/+1) at 0.14 eV; (+1/0) at 0.58 eV; (0/−1) at 1.30 eV. A still larger cell might move the formation energy by up to as much again, either way.", "At a charge of −1, with one unpaired electron and 69% of the atoms' spin on one Ru and two Mo, it has 6 S at 2.33 to 2.39 Å, where Mo had 6 S at 2.40 Å, and lies 0.3 Å off the site. At a charge of 0, it has 6 S at 2.32 to 2.40 Å, where Mo had 6 S at 2.40 Å, and lies 0.3 Å off the site. At a charge of +1, with one unpaired electron and 77% of the atoms' spin on two Mo and one Ru, it has 6 S at 2.35 to 2.39 Å, where Mo had 6 S at 2.40 Å. At a charge of +2, it has 6 S at 2.37 Å, where Mo had 6 S at 2.40 Å.", "At a charge of +1 the defect can capture an electron from the conduction-band bottom, which frees 0.87 eV. The atoms then move, by 2.1 amu^½ Å in mass-weighted distance, and give 0.16 eV to phonons, so the emission peaks at 0.72 eV. By the forces that set off that motion, the phonons' mean energy is 23 meV, and so the Huang–Rhys factor is 6.7. That makes the band 0.14 eV wide at half its height in the cold, and 0.22 eV at 300 K. The two states' parabolas cross 0.83 eV up, which is the classical barrier to capture without light. Any error in HSE06's gap passes into these energies. Stiff modes rule the phonons' mean energy, so the Huang–Rhys factor is a lower bound. This isn't the light of a transition within Ru's own d or f shells, which wasn't calculated. In our tests of an earlier version of this method in GaN, emission peaks were 0.15 to 0.9 eV too low, or 4 to 26% of its gap.", "Each layer's mean position in its plane was held, since in a supercell one defect can make whole layers slide, as it couldn't in a large crystal. Where Ru has a partly filled d or f shell, its levels are less sure, since r²SCAN misplaces such a shell. That near the valence-band top, and at so high a charge, (+2/+1) may not lie in the gap at all, given the error of the correction for the cell's size. No sure result came of the search for a distortion that traps a hole at a charge of −2, so a lower state at a charge of −1 may have been missed.", "The level (+2/+1) lies inside r²SCAN's own valence band, and would leave the gap if it moved with that edge to HSE06's.", "The chemical potentials rest on energies at 0 K in r²SCAN+rVV10, by our DFT code, of the elements, the host and any competing phases, each relaxed within its symmetry and searched for lower magnetic states in small cells. Those phases were picked from lists of known and predicted crystals by earlier calculations and learned potentials' estimates, so one may have been missed. Unmeasured cells that seem to be only the host with a little of the guest weren't counted.", "The formation energy depends only on the difference between the two chemical potentials, and other pairs may give the same."], "on HSE06": ["Our DFT code then relaxed the perfect cell and six of the defect's structures in HSE06, on the same lattice but without dispersion forces. The perfect cell's atoms moved by up to 0.02 Å, which gained 0.14 eV, and the defect's structures were given the same moves beforehand. The valence-band top and the gap of 1.35 eV are HSE06's by our DFT code for the crystal's own cell, whose atoms were relaxed likewise, but on a k-mesh and with its symmetry kept. That narrowed the gap by 0.13 eV.", "At each structure's end our DFT code searched for a lower electronic state, with the net spin free. The atoms were held in that search, so it can miss a state that is lower only once they have moved. At a charge of −2 the state that counts is that search's, with opposed moments and no net spin, and lies 0.07 eV below the state with no net spin from which the search began, which is part of its gain on relaxing.", "With r²SCAN+rVV10, VASP also relaxed the states that are stable or nearly so in a larger supercell, of 114 atoms whose images lie 13.8 Å apart, and corrected them likewise. That changed their energies by +0.08 eV at +2, +0.12 eV at +1, +0.14 eV at 0, +0.07 eV at −1 and −0.11 eV at −2. In that cell they and the perfect crystal were last relaxed with four k-points in place of one, which by itself changed their energies by up to 0.02 eV. HSE06 wasn't run in that cell, and its energies at those charges are given the same changes. Any other charge takes the change of the nearest one that was repeated.", "As the Fermi level rises through the gap, the defect's charge goes from +2 to +1, then 0, then −1. (+2/+1) lies 0.02 eV above the valence-band top and 1.33 eV below the conduction-band bottom. (+1/0) lies 0.40 eV above the valence-band top and 0.95 eV below the conduction-band bottom. (0/−1) lies 1.07 eV above the valence-band top and 0.28 eV below the conduction-band bottom.", "Counting from the valence-band top, the study from r²SCAN+rVV10's energies, in HSE06's gap of 1.48 eV on r²SCAN's structure, has (+2/+1) at 0.18 eV; (+1/0) at 0.60 eV; (0/−1) at 1.23 eV.", "At a charge of −1, with one unpaired electron and 63% of the atoms' spin on one Mo and one Ru, it has 6 S at 2.31 to 2.39 Å, where Mo had 6 S at 2.39 Å, and lies 0.3 Å off the site. At a charge of 0, it has 6 S at 2.30 to 2.38 Å, where Mo had 6 S at 2.39 Å, and lies 0.3 Å off the site. At a charge of +1, with one unpaired electron and 72% of the atoms' spin on two Mo and one Ru, it has 6 S at 2.33 to 2.37 Å, where Mo had 6 S at 2.39 Å. At a charge of +2, it has 6 S at 2.36 Å, where Mo had 6 S at 2.39 Å.", "The defect's own relaxation in HSE06 gained 0.01 eV at +2, 0.00 eV at +1, 0.00 eV at 0, 0.03 eV at −1 and 0.08 eV at −2.", "At a charge of +1 the defect can capture an electron from the conduction-band bottom, which frees 0.95 eV. The atoms then move, by 2.1 amu^½ Å in mass-weighted distance, and give 0.21 eV to phonons, so the emission peaks at 0.74 eV. By the forces that set off that motion, the phonons' mean energy is 23 meV, and so the Huang–Rhys factor is 8.9. That makes the band 0.16 eV wide at half its height in the cold, and 0.25 eV at 300 K. The two states' parabolas cross 0.67 eV up, which is the classical barrier to capture without light. Any error in HSE06's gap passes into these energies. Stiff modes rule the phonons' mean energy, so the Huang–Rhys factor is a lower bound. This isn't the light of a transition within Ru's own d or f shells, which wasn't calculated. This hybrid's light, as it's calculated here, wasn't checked against measurement.", "Each layer's mean position in its plane was held, since in a supercell one defect can make whole layers slide, as it couldn't in a large crystal. Where Ru has a partly filled d or f shell, its levels are less sure, since its starting structures and spins come from semilocal functionals, and a hybrid too can misplace such a shell. That near the valence-band top, and at so high a charge, (+2/+1) may not lie in the gap at all, given the error of the correction for the cell's size. No sure result came of the search for a distortion that traps a hole at a charge of −2, so a lower state at a charge of −1 may have been missed."], "on DD-RSH-CAM": ["Our DFT code then relaxed the perfect cell and six of the defect's structures in DD-RSH-CAM, on the same lattice but without dispersion forces. The perfect cell's atoms moved by up to 0.02 Å, which gained 0.14 eV, and the defect's structures were given the same moves beforehand. The valence-band top and the gap of 1.38 eV are DD-RSH-CAM's by our DFT code for the crystal's own cell, whose atoms were relaxed likewise, but on a k-mesh and with its symmetry kept. That narrowed the gap by 0.11 eV. DD-RSH-CAM's share of exact exchange falls from 100% at short range to 8% at long range, which is the inverse of the crystal's electronic permittivity, and is half way between at 0.3 Å. Where a band edge is made of d levels whose shell isn't full, DD-RSH-CAM's gap can be far too wide: by 1 to 3 eV in the monoxides from MnO to NiO (Liu et al., 2020, J. Phys.: Condens. Matter 32, 015502). In our tests it is 0.7 eV too wide in TiO₂, whose shell is empty, and in LiCoO₂, whose cobalt has no moment, it is 6.5 eV where HSE06 gives 4.2.", "At each structure's end our DFT code searched for a lower electronic state, with the net spin free. The atoms were held in that search, so it can miss a state that is lower only once they have moved. At a charge of −2 the state that counts is that search's, with opposed moments and no net spin, and lies 0.11 eV below the state with no net spin from which the search began, which is part of its gain on relaxing.", "With r²SCAN+rVV10, VASP also relaxed the states that are stable or nearly so in a larger supercell, of 114 atoms whose images lie 13.8 Å apart, and corrected them likewise. That changed their energies by +0.08 eV at +2, +0.12 eV at +1, +0.14 eV at 0, +0.07 eV at −1 and −0.11 eV at −2. In that cell they and the perfect crystal were last relaxed with four k-points in place of one, which by itself changed their energies by up to 0.02 eV. DD-RSH-CAM wasn't run in that cell, and its energies at those charges are given the same changes. Any other charge takes the change of the nearest one that was repeated.", "As the Fermi level rises through the gap, the defect's charge goes from +1 to 0, then −1. (+1/0) lies 0.42 eV above the valence-band top and 0.96 eV below the conduction-band bottom. (0/−1) lies 1.04 eV above the valence-band top and 0.34 eV below the conduction-band bottom.", "Counting from the valence-band top, the study from r²SCAN+rVV10's energies, in HSE06's gap of 1.5 eV, has (+2/+1) at 0.18 eV; (+1/0) at 0.60 eV; (0/−1) at 1.23 eV. That puts (+2/+1) 1.30 eV, (+1/0) 0.87 eV and (0/−1) 0.25 eV below HSE06's conduction-band bottom.", "At a charge of −1, with one unpaired electron and 58% of the atoms' spin on one Mo and one Ru, it has 6 S at 2.31 to 2.39 Å, where Mo had 6 S at 2.39 Å, and lies 0.3 Å off the site. At a charge of 0, it has 6 S at 2.30 to 2.38 Å, where Mo had 6 S at 2.39 Å, and lies 0.3 Å off the site. At a charge of +1, with one unpaired electron and 73% of the atoms' spin on two Mo and one Ru, it has 6 S at 2.33 to 2.37 Å, where Mo had 6 S at 2.39 Å.", "The defect's own relaxation in DD-RSH-CAM gained 0.01 eV at +2, 0.00 eV at +1, 0.00 eV at 0, 0.03 eV at −1 and 0.11 eV at −2.", "At a charge of +1 the defect can capture an electron from the conduction-band bottom, which frees 0.96 eV. The atoms then move, by 2.0 amu^½ Å in mass-weighted distance, and give 0.19 eV to phonons, so the emission peaks at 0.77 eV. By the forces that set off that motion, the phonons' mean energy is 23 meV, and so the Huang–Rhys factor is 8.3. That makes the band 0.16 eV wide at half its height in the cold, and 0.24 eV at 300 K. The two states' parabolas cross 0.77 eV up, which is the classical barrier to capture without light. Any error in DD-RSH-CAM's gap passes into these energies. Stiff modes rule the phonons' mean energy, so the Huang–Rhys factor is a lower bound. This isn't the light of a transition within Ru's own d or f shells, which wasn't calculated. This hybrid's light, as it's calculated here, wasn't checked against measurement.", "Each layer's mean position in its plane was held, since in a supercell one defect can make whole layers slide, as it couldn't in a large crystal. Where Ru has a partly filled d or f shell, its levels are less sure, since its starting structures and spins come from semilocal functionals, and a hybrid too can misplace such a shell. No sure result came of the search for a distortion that traps a hole at a charge of −2, so a lower state at a charge of −1 may have been missed."]}, "run_times": ["HSE06 single point, with a search for lower states, in our DFT code (54 atoms): 16 s on one H100.", "HSE06 relaxation, with a search for lower states, in our DFT code (54 atoms): 13 s on one H100.", "HSE06 band edges of the host in our DFT code, 2 runs (6 atoms): 10 to 11 s each on 16 vCPUs (AMD EPYC).", "HSE06 relaxation of the host's own cell in our DFT code (6 atoms): 13 s on 8 vCPUs (AMD EPYC).", "HSE06 relaxation, with a search for lower states, in our DFT code, 6 runs (54 atoms): 242 to 1,278 s each on 8 vCPUs (AMD EPYC, Intel Xeon).", "DD-RSH-CAM single point, with a search for lower states, in our DFT code (54 atoms): 32 s on one H100.", "DD-RSH-CAM relaxation, with a search for lower states, in our DFT code (54 atoms): 18 s on one H100.", "DD-RSH-CAM band edges of the host in our DFT code, 2 runs (6 atoms): 11 s each on 16 vCPUs (AMD EPYC).", "DD-RSH-CAM relaxation of the host's own cell in our DFT code (6 atoms): 11 s on 8 vCPUs (AMD EPYC).", "DD-RSH-CAM relaxation, with a search for lower states, in our DFT code, 6 runs (54 atoms): 473 to 2,162 s each on 8 vCPUs (AMD EPYC, Intel Xeon).", "HSE06 single point, with a search for lower states, in our DFT code (54 atoms): 10 s on one H200.", "DD-RSH-CAM single point, with a search for lower states, in our DFT code (54 atoms): 18 s on one H200.", "HSE06 single point of a reference in our DFT code, 2 runs (1 to 2 atoms): 25 to 35 s each on 8 vCPUs (AMD EPYC).", "r²SCAN+rVV10 single point, with a search for lower states, in our DFT code, 5 runs (54 atoms): 63 to 173 s each on 8 vCPUs (AMD EPYC, Intel Xeon).", "r²SCAN+rVV10 single point of a reference in our DFT code, 2 runs (1 to 2 atoms): 4 s each on 8 vCPUs (AMD EPYC).", "G₀W₀ of the host in our DFT code (6 atoms): 5 s on 32 vCPUs (AMD EPYC).", "G₀W₀ of a doped supercell in our DFT code, 2 runs (54 atoms): 47 to 55 s each on 16 vCPUs (AMD EPYC)."]}